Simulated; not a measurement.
{"formula": "BaMnO3", "space_group": "P6_3/mmc", "property": "a magnetic insulator's quasiparticle gap, and each spin's band edges", "method": {"name": "spin-polarised G₀W₀, starting from the crystal as relaxed in r²SCAN+U (U = 1.7 eV on Mn)", "program": "VASP 6.6.1; our DFT code", "settings": {"start": "r²SCAN"}, "as_run": ["G₀W₀ from r²SCAN, by VASP, on its structure and magnetic order from r²SCAN+U, with the screening's full dependence on frequency and without spin–orbit coupling or phonons. The d orbitals of Mn are filled as in the ground state, but neither r²SCAN nor G₀W₀ has a U.", "The shifts are those of like states in PBEsol+U, at the edges' k-points and others near them in energy. They are found in a fixed potential, so any reordering of the d orbitals is left out."], "by_quantity": ["band gap, least direct gap: G₀W₀ from r²SCAN", "band gap: G₀W₀ from r²SCAN with spin–orbit coupling"], "spin_orbit_shift_from": {"band gap": "PBEsol+U"}, "in_general": "One step of many-body perturbation theory corrects each spin's band edges, in the ground state's magnetic order. Multiplets and phonons are left out, as is spin–orbit coupling unless named. Against 15 magnets' measured, mostly optical gaps, G₀W₀ from r²SCAN missed by 0.35 eV on average. From HSE06 it was near for Mn²⁺, and otherwise 0.8–1.8 eV too wide. In one more, nearly gapless in r²SCAN, both were far too narrow. VASP calculates every self-energy. Our own scripts extrapolate its results in mesh and basis, carry the basis's effect from state to state by a fit, interpolate between k-points, and add spin–orbit shifts from r²SCAN+U, or else PBEsol+U.", "caveats": ["In tests on several magnets, a second GW code with other pseudopotentials gave gaps up to 0.6 eV wider or narrower, which the stated numerical error doesn't cover."]}, "notes": ["G₀W₀ from r²SCAN, by VASP, on its structure and magnetic order from r²SCAN+U, with the screening's full dependence on frequency and without spin–orbit coupling or phonons. The d orbitals of Mn are filled as in the ground state, but neither r²SCAN nor G₀W₀ has a U."], "caution": "Some of these results are doubtful; see the notes after them.", "values": {"band_gap_by_G₀W₀_from_r²SCAN_in_eV": 3.92, "least_direct_gap_within_one_spin_by_G₀W₀_from_r²SCAN_in_eV": 4.18, "splitting_of_the_conduction_edge_between_the_spins_by_G₀W₀_from_r²SCAN_in_eV": 0, "splitting_of_the_valence_edge_between_the_spins_by_G₀W₀_from_r²SCAN_in_eV": 0, "edges_in_opposite_spins_by_G₀W₀_from_r²SCAN": false, "band_gap_of_the_r²SCAN_run_from_which_G₀W₀_starts_in_eV": 2.68, "margin_from_the_conduction_edge_up_to_the_lowest_empty_d_level_by_G₀W₀_from_r²SCAN_in_eV": 0, "band_gap_by_G₀W₀_from_r²SCAN_with_spin–orbit_coupling_in_eV": 3.91, "splitting_of_the_conduction_edge_between_the_spins_by_G₀W₀_from_r²SCAN_with_spin–orbit_coupling_in_eV": 0, "margin_from_the_conduction_edge_up_to_the_lowest_empty_d_level_by_G₀W₀_from_r²SCAN_with_spin–orbit_coupling_in_eV": 0}, "structure": {"cell": {"a": 5.715, "c": 4.842}, "sites": [["Ba", "2c", "1/3", "2/3", 0.25], ["Mn", "2a", 0, 0, 0], ["O", "6h", 0.8517, 0.7034, 0.25]], "relaxed_in": "r²SCAN+U (U = 1.7 eV on Mn)", "starting_structure": "a calculated one from the Materials Project"}, "notes_on_the_results": {"notes": ["Band gap by G₀W₀: 3.92 eV, indirect. The least direct gap is 4.18 eV. That is in the zone of the magnetic cell, which is twice as large as the crystal's primitive cell and folds its bands. In r²SCAN+U the valence-band top lies elsewhere.", "By their charge within the atoms' spheres, at the nearest k-points that were calculated, the states at the top are 43% O p and 42% Mn d, and those at the bottom 67% Mn d and 14% O p. In these runs r²SCAN's own gap is 2.68 eV, and these two states lie 2.72 eV apart in it. The electrons' permittivity ε∞, in the RPA on r²SCAN's orbitals, is 4.3 on the finest mesh. The quasiparticles' weights Z are 0.72 at the top and 0.72 at the bottom.", "Convergence: meshes of 8 and 12 k-points, with the screening and the empty bands cut off at 100 eV, put the two edge states 4.12 eV apart. Extrapolating the mesh changes that by −0.03 eV, and extrapolating the basis by −0.17 eV. These steps are numerical, and only their sum is G₀W₀'s gap. The basis's effect was found on a coarse mesh, in the chemical cell with parallel spins, with cutoffs of up to 390 eV, and carried to these states by a fit on their orbitals. The gap's numerical error is about ±0.20 eV, mostly from the basis.", "With spin–orbit coupling and the spins along c, the gap is 3.91 eV. The shifts are those of like states in PBEsol+U, at the edges' k-points and others near them in energy. They are found in a fixed potential, so any reordering of the d orbitals is left out. Self-consistent r²SCAN+U was tried first, but didn't finish, or didn't reach this state or find its like levels."], "on_the_method": {"caveats": ["Its least direct gap is in the zone of its magnetic cell, which is larger than the crystal's primitive cell and folds its bands, so an indirect gap can appear direct.", "The gap's numerical error is about ±0.20 eV, mostly from the basis."], "uncertainty_of_the_calculation": {"band gap": "0.2 eV"}}}, "run_times": {"this_calculation": ["Our DFT code, r²SCAN+U single point with band energies (20 atoms, 144 k-points, bands at 4 k-points, spin-polarised): 13 s on 16 vCPUs (AMD EPYC)."]}}